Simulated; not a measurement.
{"formula": "CeNi2Si2", "space_group": "I4/mmm", "property": "magnetic ground state among collinear orders", "method": {"name": "r²SCAN", "program": "dft", "known_error": "On compounds of Ce, Yb and the actinides in our tests, it told rightly whether a magnet has a net moment or is an antiferromagnet in 29 of 41, and gave moments to 30 of 43 that have no magnetic order."}, "notes": ["The moments are spins alone, and a site's is that within a sphere whose radius is about 0.4 of its atom's shortest bond.", "The polarisation is averaged over about 0.1 eV.", "A real form can lie above another if it is made at high pressure or temperature. DFT can also misrank two forms, as r²SCAN puts rutile above anatase, and hcp Co above bcc.", "r²SCAN leaves the 4f electron of trivalent Ce at the Fermi level, which can make an insulator a metal. A partly filled 4f shell has several states in r²SCAN, and a calculation can end in one that is up to 0.1 eV per atom above the lowest.", "r²SCAN can give a metal moments that are too large, or that the real one lacks, and can choose the wrong order.", "The moment on Ce is the spin alone, without the orbital moment, which opposes the spin and is usually larger."], "caution": "Some of these results are doubtful; see the notes after them.", "structure": {"cell": {"a": 4.031, "c": 9.452}, "sites": [["Ce", "2a", 0, 0, 0], ["Ni", "4d", 0, 0.5, 0.25], ["Si", "4e", 0, 0, 0.3704]], "relaxed_in": "r²SCAN", "starting_structure": "a measured one from the Crystallography Open Database"}, "values": {"magnetic_order": "ferromagnetic", "kind_of_order_is_decided_in_this_method": true, "net_moment_μB_per_formula_unit": 0.51, "magnetisation_T": 0.077, "site_moments_μB": {"Ce": 0.51}, "spin_polarisation_at_fermi_level_percent": 6, "list_of_orders": [{"order": "parallel spins", "energy_meV_per_magnetic_atom": 0}, {"order": "spins opposed in half of the Ce–Ce pairs at 4.04 Å and half at 5.51 Å", "energy_meV_per_magnetic_atom": 6.8}, {"order": "spins opposed in none of the Ce–Ce pairs at 4.04 Å and all at 5.51 Å", "energy_meV_per_magnetic_atom": 7.7}, {"order": "spins opposed in 3/4 of the Ce–Ce pairs at 4.04 Å and half at 5.51 Å", "energy_meV_per_magnetic_atom": 8.2}, {"order": "spins opposed in all of the Ce–Ce pairs at 4.04 Å and half at 5.51 Å", "energy_meV_per_magnetic_atom": 9.2}]}, "ground_state": {"method": "r²SCAN", "program": "dft", "energy_above_hull_meV_per_atom": 15}, "notes_on_the_results": {"notes": ["By their coarse meshes of k-points, the list's energies can be several meV off.", "The crystal lies 15 meV per atom above another structure of this formula, one built by analogy with a form of CePt₂Si₂, in space group P4/nmm.", "This is the lowest state found from six collinear starts. The list's distances and energies, per Ce, are from rougher runs with fewer k-points, on the structure relaxed from parallel spins. With the two compared states relaxed and with the full k-points, the best other state lies 4.2 meV per Ce higher. The list leaves out the state without moments, which lies at +31."]}}